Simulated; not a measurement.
{"formula": "Cs2LiInSb2", "space_group": "Ibam", "property": "effective masses", "method": {"name": "r²SCAN+rVV10 without spin–orbit coupling or phonons, as the bare bands' conductivity masses, averaged over each edge's carriers at 300 K", "program": "The DFT code and BoltzTraP2 26.3.1", "known_error": "In our tests against HSE06 with spin–orbit coupling, r²SCAN's mean masses were 8% off for the electrons of 12 semiconductors and 13% off for the holes of nine, which were mostly too light."}, "notes": ["A carrier's mass is the harmonic mean over directions.", "The distance to the next band is the least at one k-point, among the states within 0.1 eV of the edge.", "Spin–orbit coupling on its heavy atoms can change the masses markedly.", "Coordinates of k are in the reciprocal axes of the conventional cell.", "The remaining notes are on the crystal's structure and ground state.", "Without spin–orbit coupling, a narrow gap in r²SCAN+rVV10 of a compound of Sb, Te, Hg or Tl can be too wide as well as too narrow.", "With spin–orbit coupling a gap in r²SCAN+rVV10 is usually too narrow, so it needn't be nearer the real one than the gap without."], "values": {"electron_mass_mₑ": 0.53, "electron_masses_by_direction_mₑ": {"along a": 0.34, "along c": 0.48, "along b": 1.6}, "electron_density_of_states_mass_mₑ": 0.62, "effective_density_of_conduction_states_at_300_K_per_cm3": 1.2e+19, "conduction_bottom_at": "Γ", "distance_to_the_next_conduction_band_eV": 0.68, "hole_mass_mₑ": 0.62, "hole_masses_by_direction_mₑ": {"along a": 0.37, "along c": 0.55, "along b": 2.8}, "hole_density_of_states_mass_mₑ": 0.75, "effective_density_of_valence_states_at_300_K_per_cm3": 1.6e+19, "valence_top_at": "zone-boundary point k = (0, 1, 0)", "distance_to_the_next_valence_band_eV": 0.1}, "structure": {"cell": {"a": 7.05, "b": 17.342, "c": 7.106}, "sites": [["Cs", "8j", 0.2389, 0.1738, 0], ["Li", "4a", 0, 0, 0.25], ["In", "4b", 0.5, 0, 0.25], ["Sb", "8j", 0.2388, 0.4096, 0]], "relaxed_in": "r²SCAN+rVV10", "starting_structure": "a calculated one from the Alexandria database"}, "ground_state": {"method": "r²SCAN+rVV10", "program": "dft", "energy_above_hull_meV_per_atom": 0, "magnetic_order": "none"}, "run_times": {"this_property": ["r²SCAN+rVV10 single point with band energies, 6 runs (12 atoms, 72 k-points): from 12 s (bands at 26 k-points) to 26 s (bands at 320 k-points) on 16 vCPUs (Intel Xeon), summing to 2.0 min.", "BoltzTraP2, band interpolation and Boltzmann transport (12 atoms, 5 bands, 645 irreducible k-points): 11 s on 4 vCPUs (AMD EPYC).", "Together these used 33 vCPU-minutes."]}}